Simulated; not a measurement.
{"formula": "CoCr2O4", "space_group": "Fd-3m", "property": "the electronic and static permittivities, Born charges and optical vibrations at Γ", "method": {"name": "the dielectric response, starting from the crystal as relaxed in BLYP", "program": "our DFT code", "run_in": "BLYP", "as_run": ["Our DFT code calculated the response to a field and the vibrations at Γ by perturbation theory in BLYP, for the relaxed crystal, in its magnetic order."], "by_quantity": ["birefringence: BLYP, of the electrons alone, at long wavelengths; in size", "refractive index: BLYP, of the electrons alone, at long wavelengths"], "in_general": "Perturbation theory gives the electronic permittivity and, except in most magnets, the Born charges. Where it can't take the ground state's functional, another stands in. Harmonic vibrations give the ions' part. Against measurements, r²SCAN's electronic permittivity was typically 5% off (HSE06's 2%), at worst 31% high or 66% low, and the top frequency 3%. Across 120 crystals, r²SCAN's static permittivity was typically 4% off below 20, and 21% above. Our DFT code gives the electrons' response and force constants. A repeat uses VASP. Our own scripts take slopes where runs give only forces or Berry phases, impose symmetry and sum rules, find the modes, and apply Gonze and Lee's formulas.", "caveats": ["In our tests r²SCAN's ε∞ was 7% above measurement in GaAs, but 29% in Cu₂O, whose band edge has d states."]}, "notes": ["Our DFT code calculated the response to a field and the vibrations at Γ by perturbation theory in BLYP, for the relaxed crystal, in its magnetic order."], "caution": "Some of these results are doubtful; see the notes after them.", "structure": {"origin_choice": 2, "cell": {"a": 8.449}, "sites": [["Co", "8a", 0.125, 0.125, 0.125], ["Cr", "16d", 0.5, 0.5, 0.5], ["O", "32e", 0.2618, 0.2618, 0.2618]], "relaxed_in": "BLYP", "starting_structure": "a measured one from the Crystallography Open Database"}, "values": {"electronic_permittivity": 10.72, "static_permittivity": 18.1, "refractive_index": 3.275, "birefringence": 0, "lowest_optical_vibration_at_Γ_in_cm⁻¹": 178, "highest_vibration_at_Γ_without_the_longitudinal_shift_in_cm⁻¹": 600, "highest_vibration_at_Γ_with_the_longitudinal_shift_in_cm⁻¹": 600}, "notes_on_the_results": {"notes": ["Electronic permittivity ε∞, with the ions held: 10.72. Well below the gap and above the vibrations, the mean gives a refractive index of 3.275. In BLYP, whose gaps are usually too narrow, the least direct gap is only 0.87 eV, so the index and the figures that follow from it may be too large. In our tests r²SCAN's ε∞ was 7% above measurement in GaAs, but 29% in Cu₂O, whose band edge has d states.", "Born charges in e, as means over directions: Co +2.43, Cr +3.30 (principal values +2.78, +2.78 and +4.33), O −2.26.", "Static permittivity, with the ions free and the cell held: 18.1. Of the 7.39 that the ions add to the mean, 5.23 comes from the vibration at 416 cm⁻¹ (kinetic energy 67% O and 33% Cr), 0.83 from that at 194 cm⁻¹ (63% Co, 27% Cr and 10% O) and 0.77 from that at 358 cm⁻¹ (75% Cr, 14% O and 11% Co). The polar vibrations' mean frequency, weighted by what each adds and taken over inverse squares, is 350 cm⁻¹.", "Optical vibrations at Γ, without the longitudinal shift, in cm⁻¹: 178 (×3), 185 (×3), 194* (×3), 287 (×2), 358* (×3), 387 (×3), 393 (×3), 416* (×3), 417 (×2), 449 (×3), 453 (×2), 467, 520* (×3), 533 (×3), 576, 600. Those marked * are infrared-active. The lowest one's kinetic energy is 95% Co, and the highest one's 100% O. With the field that a long polar wave brings, the polar vibrations reach 559 cm⁻¹ at most, so the highest frequency is still the 600 of one that isn't polar."], "on_the_method": {"caveats": ["In BLYP, whose gaps are usually too narrow, the least direct gap is only 0.87 eV, so the index and the figures that follow from it may be too large."]}}, "run_times": {"this_calculation": ["Our DFT code, BLYP DFPT Γ-point phonons, permittivity and Born charges with their ground state (14 atoms, 6×6×6 k-mesh, 6×6×6 k-mesh for the field's response in a reduced basis, spin-polarised): 4.0 min on 16 vCPUs (AMD EPYC)."]}}